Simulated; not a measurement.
{"material": "A free film of α-PbO₂-type (Pbcn) GeO2 with (100) faces, 5 layers of cations thick, at its crystal's own lattice, bare", "series": ["A free film of a compound in the phase α-PbO₂-type (Pbcn) with (100) faces, 5 layers of cations thick, at its crystal's own lattice, bare. What changes is the compound.", "A free film of α-PbO₂-type (Pbcn) GeO2 with (100) faces, at its crystal's own lattice, bare. What changes is the thickness."], "method": "Plane-wave PAW DFT in VASP 6.6.1, with static nuclei and a 600 eV cutoff, on a neutral periodic film of Ge10O20 with 14 Å of vacuum and a dipole correction. It was cut from the crystal's r²SCAN+rVV10 structure (indexed on a cell of 4.305, 5.324 and 4.773 Å at 90.0°, 90.0° and 90.0°), with a face of 4.773 × 5.324 Å at 90.0°. Energies are on a 2×3 k-mesh that is shifted off Γ. Levels are on a 4×4 one with Γ, which can miss a band's edge, and so are HSE06's energies, as differences from r²SCAN+rVV10's. One-shot HSE06 is HSE06's energy and levels on r²SCAN+rVV10's orbitals, without self-consistency. There is no vibrational energy, substrate or electrode. The learned potential PET-MAD, with an electrostatic term of ours, relaxed 173 arrangements of a face on 1 cut between the layers of cations, with the inside held, and then 10 whole films. With its steps, r²SCAN+rVV10 relaxed 1 structure. No larger cell was searched, and no other phase unless the film fell into it. Every atom was free, with no symmetry. The other functionals' values are single points on that structure and on its crystal's. By our own marks, a film keeps its phase if at most a twentieth of its middle layers' bonds break, as few are new, and as vectors they lie within 0.35 Å of the crystal's on average. A bond that moves by over 1.2 Å counts as broken.", "known_errors": ["r²SCAN+rVV10's bare surface energies, as means over Wulff shapes, against 17 measured on oxides, nearly all by calorimetry on powders: 28% off on average (our mark is 25%), and 7 are too large in size; the changes between them are 79% off (mark 50%), and 37 of 49 go the right way. This missed our marks. The measurements disagree too: monoclinic ZrO2 has 3.45 J/m² by its heat of solution (Radha et al., 2009), and 1.93 by that of adsorbing water (Drazin and Castro, 2015).", "r²SCAN+rVV10's shifts of the outer atoms, against 18 from diffraction on TiO2, Al2O3, MgO and ZnO: 64% off on average (our mark is 40%), and 12 are too large in size; 16 of 18 have the right sign. This missed our marks.", "The crystals' ionisation energies in HSE06, one-shot or self-consistent, against 9 from photoemission on oxides and GaN: 7% off on average (our mark is 10%), and 3 are too large in size; the changes between them are 71% off (mark 50%), and 24 of 27 go the right way. This missed our marks.", "A search with twice the effort, from another seed, found a lower form, by over 0.02 J/m², in 0 of 40 bare films that keep their phase. The largest gain was 0.00 J/m², or 0% of their mean surface energy.", "The records give the forms so found, but a film with no such start may have missed as much.", "In PBEsol, Quantum ESPRESSO's energies for each area differ from VASP's by 1.1% on average, in 82 of our bare films.", "On average over the 15 of our bare GeO2 films that had both, one-shot HSE06 differs from self-consistent HSE06 by 0.5% in the energy for each area, +0.01 eV (+0.1%) in the ionisation energy and -0.02 eV (-0.6%) in the gap."], "thickness_at_the_crystal's_density_nm": 1.08, "r²SCAN+rVV10_phase": "Of the 24 bonds that its middle has as cut, it has broken 0, and it has made 0 new. As vectors they lie 0.04 Å from the crystal's. The coordination there is 6.0. So it keeps its phase.", "energies": {"about": "The film's energy over that of its crystal, for the area of its two faces, so it's their mean.", "surface_energy_J_per_m2": {"r²SCAN+rVV10": 2.102, "r²SCAN": 1.815, "PBEsol": 1.632, "LDA": 1.917, "one-shot HSE06": 1.643, "spread_as_percent_of_the_main_value": 22}, "the_compound's_usual_phase": "rutile (P4₂/mnm)", "the_film's_energy_over_that_phase's_crystal_meV_per_cation": {"r²SCAN+rVV10": 766.5, "r²SCAN": 684.4, "PBEsol": 615.8, "LDA": 699.5, "one-shot HSE06": 636.1}, "its_own_crystal's_part_of_that_meV_per_cation": {"r²SCAN+rVV10": 99.7, "r²SCAN": 108.8, "PBEsol": 98.0, "LDA": 91.3, "one-shot HSE06": 115.0}}, "r²SCAN+rVV10_stress": {"about": "The film's stress beyond its crystal's, as the mean of its two faces. It's positive where a face would shrink, and x is along the cell's first axis.", "surface_stress_N_per_m": {"xx": -4.26, "yy": -1.64, "xy": 0.0}}, "levels_eV": {"the_top's_vacuum_over_the_bottom's": {"r²SCAN+rVV10": -0.01, "r²SCAN": -0.01, "PBEsol": -0.01, "LDA": -0.01}, "about_the_edges": "Against the vacuum beside each face. The film's own edges are its last filled and first empty levels, wherever in the film they lie. The crystal's edges are those of the bulk, placed by the mean potential at the middle layers' cations, so they leave out surface states and confinement.", "the_film's_own_edges": {"r²SCAN+rVV10": {"top": {"ionisation_energy": 8.77, "electron_affinity": 6.35}, "bottom": {"ionisation_energy": 8.78, "electron_affinity": 6.35}, "gap": 2.43}, "one-shot HSE06": {"top": {"ionisation_energy": 9.64, "electron_affinity": 6.04}, "bottom": {"ionisation_energy": 9.65, "electron_affinity": 6.04}, "gap": 3.6}}, "the_crystal's_edges": {"r²SCAN+rVV10": {"top": {"ionisation_energy": 9.28, "electron_affinity": 6.5}, "bottom": {"ionisation_energy": 9.29, "electron_affinity": 6.51}, "gap": 2.78}, "one-shot HSE06": {"top": {"ionisation_energy": 10.12, "electron_affinity": 6.18}, "bottom": {"ionisation_energy": 10.13, "electron_affinity": 6.19}, "gap": 3.94}}}, "r²SCAN+rVV10_structure": {"about": "Coordinations are Hoppe's effective ones, with their weighted bond lengths. An anion's charge is Bader's, with its hydrogens'. A face's anions are those down to 1.2 Å under its outer layer of cations.", "space_group_within_0.05_A": "P2/c", "its_cut_leaves_two_like_faces": true, "the_crystal": {"coordination": 6.0, "bond_A": 1.89, "bader_charge_e": 2.59, "anions": ["8 O on 3 cations at 1.89 Å, -1.29 e"]}, "layers_of_cations_from_the_top": {"coordination": [4.8, 5.9, 6.0, 5.9, 4.8], "bond_A": [1.836, 1.885, 1.892, 1.885, 1.836], "bader_charge_e": [2.46, 2.58, 2.58, 2.58, 2.46]}, "spacings_between_them_A": [2.116, 2.152, 2.152, 2.117], "their_changes_from_the_crystal's_percent": [-1.7, 0.0, 0.0, -1.7], "each_face's_anions_and_any_foreign_ones_inside": {"top": ["2 O on 2 cations at 1.79 Å, -1.16 e", "4 O on 3 cations at 1.89 Å, -1.29 e"], "bottom": ["2 O on 2 cations at 1.79 Å, -1.16 e", "4 O on 3 cations at 1.89 Å, -1.29 e"]}, "cell_A": [[4.773, 0.0, 0.0], [0.0, 5.324, 0.0], [0.0, 0.0, 24.6]], "fractional_positions": {"O": "0.9326 0.9061 0.7158; 0.4325 0.0949 0.7158; 0.5679 0.8695 0.6317; 0.0679 0.1310 0.6317; 0.0795 0.6175 0.6305; 0.5795 0.3831 0.6305; 0.4215 0.6114 0.5464; 0.9215 0.3891 0.5464; 0.9218 0.8852 0.5408; 0.4218 0.1152 0.5408; 0.5785 0.8851 0.4592; 0.0785 0.1151 0.4592; 0.0789 0.6113 0.4536; 0.5789 0.3889 0.4536; 0.4208 0.6173 0.3695; 0.9208 0.3829 0.3695; 0.9324 0.8693 0.3683; 0.4324 0.1309 0.3683; 0.5678 0.9055 0.2842; 0.0677 0.0944 0.2842", "Ge": "0.2306 0.8845 0.6735; 0.7306 0.1162 0.6735; 0.7535 0.6479 0.5875; 0.2535 0.3526 0.5875; 0.7502 0.1555 0.5000; 0.2502 0.8449 0.5000; 0.7468 0.6477 0.4125; 0.2468 0.3525 0.4125; 0.2697 0.8842 0.3265; 0.7697 0.1159 0.3265"}}, "run_times": ["a crystal's r²SCAN+rVV10 relaxation in VASP, with steps from PET-MAD, 2 runs (6 to 12 atoms): 347 to 884 s each on 16 vCPUs (AMD EPYC).", "a search of the faces with the learned potential PET-MAD, 2 runs (30 atoms): 89 to 154 s each on 16 vCPUs (AMD EPYC).", "a film's r²SCAN+rVV10 relaxation in VASP, with steps from PET-MAD (30 atoms): 512 s on 16 vCPUs (AMD EPYC).", "a film's single points in VASP, in r²SCAN+rVV10, r²SCAN, PBEsol and the LDA, with Bader's charges by critic2 (30 atoms): 716 s on 16 vCPUs (Intel Xeon).", "a film's one-shot HSE06 single point in VASP, after one in r²SCAN+rVV10 (30 atoms): 1,159 s on 16 vCPUs (AMD EPYC).", "a crystal's single points in VASP, in r²SCAN+rVV10, r²SCAN, PBEsol and the LDA, with Bader's charges by critic2 (12 atoms): 358 s on 8 vCPUs (Intel Xeon).", "a crystal's one-shot HSE06 single point in VASP, after one in r²SCAN+rVV10, 3 runs (6 to 12 atoms): 287 to 1,395 s each on 16 vCPUs (AMD EPYC, Intel Xeon).", "a crystal's single points in VASP, in r²SCAN+rVV10, r²SCAN, PBEsol and the LDA, with Bader's charges by critic2, 2 runs (6 to 12 atoms): 267 to 441 s each on 16 vCPUs (AMD EPYC)."]}